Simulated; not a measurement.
{"material": "amorphous SiO₂/largely crystalline HfO₂ with an oxide layer of 50% Ba and 50% Tl", "family": "dipole layers between amorphous silica and largely crystalline hafnia", "design": {"dopant": "Tl", "codopant": "Ba", "share": 50}, "added_cations_1e14_per_cm2": {"Ba": 3.63, "Tl": 3.63}, "method": "Learned potentials made this structure. NEP89 quenched the two films, and PET-MAD relaxed them, and then, with every mass set to 25 u, melted the middle of the stack at 5000 K, held it at 3200 K for 4.5 ps, cooled it to 1400 K in 9 ps and then to 100 K, and relaxed it. r²SCAN at 500 eV (PAW, Γ point, dipole correction) then relaxed it for up to 12 steps, towards 0.12 eV/Å. Atoms tagged 0 stayed where the potentials put them, and those tagged 2 moved as one body. The undoped stacks' and crystalline oxides' values were calculated beforehand in the DFT code, with the same PAW files. A threshold shift is the vacuum step of a blank, which is the same stack with a layer of HfO₂, less this stack's.", "check_against_measurements": "This method missed its check: for six elements, differences between mean shifts were 0.32 V off, where 0.25 was allowed and predicting no change gives 0.44. That supports a large change's direction, and not its size. The other quantities are unchecked. No measured shift was compared for Ba. No measured shift was compared for Tl.", "limits": "There is no silicon channel, gate metal or fixed charge, and the layer was put at the interface by hand. The potentials have no explicit long-range electrostatics. PET-MAD's energies favour large dipoles more than r²SCAN's do, so it probably exaggerates differences between layers. The slab's free faces can set its gap. The melt's height is fixed by an assumed volume for each oxide, which the added thickness mostly repeats.", "note": "This is one small glass. Its step scatters from glass to glass by 0.6 to 1.2 V, depending on the layer, so only the mean of many is a prediction. A state's shares are as the DFT code divides it among the atoms, and another division would give other shares.", "zero_of_the_shifts": "The blank only adds HfO₂ to HfO₂, which should shift nothing, yet its vacuum step lies 0.26 ± 0.05 V from that of the stack with no layer, for an unknown cause. So the zero of these shifts is unsure by about that much, and those from the blank were mostly more negative than the measured ones.", "threshold_shift_of_all_cells_V": {"mean": -1.198, "standard_error": 0.087, "cells": 123, "mean_from_the_stack_with_no_layer": -0.944}, "r2SCAN": {"vacuum_step_hafnia_less_silica_eV": -0.664, "slab_gap_eV": 3.909, "highest_filled_state_shares": {"O": 0.58, "Si": 0.03, "Hf": 0.01, "Ba": 0.01, "Tl": 0.38}, "lowest_empty_state_shares": {"O": 0.36, "Si": 0.02, "Hf": 0.08, "Ba": 0.06, "Tl": 0.49}, "threshold_shift_V": -0.602, "largest_force_left_eV_per_angstrom": 0.103, "dopants": {"Ba": {"effective_coordination_number": 5.75, "oxygen_bond_angstrom": 2.747, "share_of_its_oxygens_on_Si": 0.57, "share_of_its_oxygens_on_Hf": 0.48}, "Tl": {"effective_coordination_number": 4.08, "oxygen_bond_angstrom": 2.601, "share_of_its_oxygens_on_Si": 0.73, "share_of_its_oxygens_on_Hf": 0.33}}, "Si_O_Si_bridges": 43, "oxygens_on_one_Si": 10, "O_O_bonds": 0}, "structure_from_the_learned_potentials": {"cell_angstrom": [10.5, 10.5, 29.0], "elements": "O O Si O O O O O O Si Si O Si Si Si O O O Si O O O Si O O O Si Si O O Si O O O Si O Si O O Si O O O O O Si O Si O Si Si O O Si Si Si O O O O O Si O O O O Si Si O O O O Hf O O Hf Hf O O Hf O O O Hf O O O O O O O O O Hf O O O Hf Hf O O Hf O Hf O O Hf O Hf O Hf O O O Hf O Hf Hf O O O O O Hf Hf O Hf Hf Hf Hf O O O O O O Hf O O O O Hf O O O Ba Ba O O O Tl Ba Tl O Tl Ba Tl O", "tags": "01111011100000101111101111100001011011100010001001100011011011101101010121122121111122211211222211222111122221212111122222112112111111221122222211111111111111", "positions_angstrom": [[4.499, 5.243, 7.848], [1.901, 4.909, 14.006], [6.83, 0.822, 11.069], [7.852, 7.41, 10.445], [2.766, 6.647, 12.24], [5.368, 9.921, 7.678], [3.903, 1.838, 14.189], [7.958, 1.993, 11.022], [8.685, 5.027, 10.942], [0.792, 3.009, 8.499], [7.914, 2.068, 6.224], [8.447, 5.785, 8.358], [2.76, 0.124, 5.484], [0.438, 2.083, 5.714], [7.876, 5.908, 9.86], [2.792, 8.955, 5.07], [9.219, 5.334, 13.623], [7.525, 9.886, 11.049], [9.69, 4.825, 12.207], [4.304, 6.521, 10.234], [10.38, 0.921, 10.847], [0.823, 3.657, 5.329], [2.03, 5.201, 12.447], [9.918, 8.839, 11.324], [8.142, 8.259, 13.091], [0.087, 10.476, 13.354], [3.153, 2.824, 10.585], [3.788, 9.513, 7.871], [1.086, 4.467, 7.78], [6.609, 2.054, 5.219], [2.963, 7.455, 5.901], [0.592, 5.527, 11.755], [4.731, 3.863, 5.594], [5.98, 1.014, 9.698], [4.848, 5.203, 9.439], [4.02, 1.155, 5.065], [6.608, 3.343, 15.676], [1.8, 9.805, 11.538], [5.278, 6.879, 12.794], [8.201, 5.135, 6.9], [9.337, 1.757, 5.471], [6.716, 5.608, 6.332], [5.472, 2.78, 16.747], [8.079, 3.522, 6.928], [2.84, 0.066, 7.103], [6.01, 0.874, 8.094], [6.43, 5.21, 9.728], [5.057, 2.26, 5.752], [9.622, 5.495, 6.13], [9.536, 2.288, 10.82], [4.194, 7.282, 11.706], [3.342, 8.028, 7.378], [1.396, 0.926, 5.024], [5.08, 5.308, 6.319], [3.246, 10.125, 10.925], [5.411, 1.297, 13.906], [7.493, 1.018, 7.415], [3.465, 1.279, 11.104], [6.497, 2.453, 14.291], [1.676, 6.366, 5.918], [2.036, 2.661, 9.448], [8.305, 8.546, 11.533], [9.943, 3.0, 9.416], [4.261, 6.503, 5.521], [3.356, 9.748, 9.387], [5.875, 0.908, 12.384], [0.707, 5.04, 6.268], [0.247, 10.164, 11.796], [0.707, 1.94, 7.296], [4.364, 3.744, 10.016], [5.08, 1.998, 7.364], [4.165, 8.945, 11.62], [9.137, 4.688, 22.437], [5.606, 10.309, 20.306], [7.176, 7.753, 18.228], [3.885, 2.101, 23.543], [7.385, 2.102, 23.545], [9.172, 8.451, 16.174], [5.634, 6.05, 23.918], [5.657, 9.001, 18.683], [2.257, 10.101, 20.323], [5.501, 7.549, 20.081], [7.152, 5.103, 18.229], [8.946, 8.864, 18.036], [0.381, 8.824, 22.161], [9.138, 3.246, 23.967], [3.885, 8.824, 22.158], [1.906, 7.3, 19.301], [9.408, 1.754, 19.291], [3.889, 6.102, 21.959], [9.061, 5.072, 20.374], [2.514, 10.284, 16.291], [7.379, 8.823, 22.16], [9.13, 9.936, 22.444], [7.383, 6.104, 21.959], [9.131, 0.802, 23.917], [2.202, 4.897, 20.291], [0.35, 5.91, 19.748], [5.633, 9.94, 22.448], [7.39, 3.574, 22.151], [2.134, 3.243, 23.961], [2.13, 8.698, 17.53], [4.418, 0.23, 18.099], [5.651, 3.839, 18.608], [3.863, 5.122, 18.18], [0.386, 6.104, 21.958], [5.638, 4.69, 22.436], [5.634, 0.805, 23.924], [0.382, 7.347, 23.548], [6.258, 4.884, 15.32], [3.884, 7.348, 23.547], [4.015, 2.825, 19.378], [9.129, 8.492, 23.972], [0.587, 4.669, 18.171], [0.393, 0.472, 19.833], [1.726, 7.455, 16.178], [7.38, 6.276, 19.773], [0.384, 2.101, 23.541], [2.133, 6.048, 23.914], [3.888, 3.572, 22.149], [2.133, 0.801, 23.914], [0.381, 0.853, 21.958], [5.61, 5.044, 20.302], [7.649, 0.929, 19.838], [7.38, 7.348, 23.548], [1.764, 1.846, 19.246], [2.313, 3.633, 18.456], [2.133, 9.935, 22.442], [3.925, 1.148, 16.302], [3.756, 6.458, 19.735], [9.442, 7.168, 19.002], [9.126, 9.913, 20.333], [2.696, 2.772, 16.659], [7.389, 10.269, 18.2], [3.891, 0.853, 21.96], [2.133, 8.491, 23.97], [3.752, 0.945, 19.871], [0.376, 9.694, 18.239], [7.381, 0.854, 21.961], [0.386, 3.573, 22.147], [5.63, 8.495, 23.976], [2.137, 4.687, 22.436], [9.134, 6.05, 23.916], [5.636, 3.248, 23.962], [2.591, 3.762, 11.816], [8.73, 5.688, 16.289], [0.256, 7.754, 14.057], [5.458, 0.182, 15.092], [8.089, 3.191, 16.245], [6.618, 2.488, 19.553], [8.477, 0.105, 14.842], [1.411, 2.263, 14.076], [6.422, 4.66, 12.716], [9.987, 3.184, 12.122], [6.312, 8.077, 14.617], [3.728, 5.771, 15.61], [10.028, 2.215, 17.059], [4.03, 7.994, 17.994]]}, "structure_after_r2SCAN": {"cell_angstrom": [10.5, 10.5, 29.0], "elements": "O O Si O O O O O O Si Si O Si Si Si O O O Si O O O Si O O O Si Si O O Si O O O Si O Si O O Si O O O O O Si O Si O Si Si O O Si Si Si O O O O O Si O O O O Si Si O O O O Hf O O Hf Hf O O Hf O O O Hf O O O O O O O O O Hf O O O Hf Hf O O Hf O Hf O O Hf O Hf O Hf O O O Hf O Hf Hf O O O O O Hf Hf O Hf Hf Hf Hf O O O O O O Hf O O O O Hf O O O Ba Ba O O O Tl Ba Tl O Tl Ba Tl O", "tags": "01111011100000101111101111100001011011100010001001100011011011101101010121122121111122211211222211222111122221212111122222112112111111221122222211111111111111", "positions_angstrom": [[4.499, 5.243, 7.848], [1.886, 4.65, 14.057], [6.895, 0.746, 10.975], [7.853, 7.372, 10.42], [2.922, 6.452, 12.45], [5.368, 9.921, 7.678], [4.053, 1.452, 14.145], [7.976, 1.96, 11.032], [8.734, 5.003, 10.908], [0.792, 3.009, 8.499], [7.914, 2.068, 6.224], [8.447, 5.785, 8.358], [2.76, 0.124, 5.484], [0.438, 2.083, 5.714], [7.873, 5.874, 9.859], [2.792, 8.955, 5.07], [9.209, 5.356, 13.558], [7.652, 9.859, 10.778], [9.734, 4.804, 12.18], [4.185, 6.412, 10.223], [10.395, 0.879, 10.901], [0.823, 3.657, 5.329], [2.081, 5.044, 12.528], [9.959, 8.762, 11.272], [8.106, 8.369, 13.011], [0.112, 10.338, 13.365], [3.174, 2.744, 10.568], [3.788, 9.513, 7.871], [1.086, 4.467, 7.78], [6.609, 2.054, 5.219], [2.963, 7.455, 5.901], [0.683, 5.469, 11.798], [4.731, 3.863, 5.594], [5.98, 1.053, 9.677], [4.834, 5.143, 9.436], [4.02, 1.155, 5.065], [6.846, 2.881, 15.548], [1.814, 9.747, 11.534], [5.498, 6.747, 12.582], [8.201, 5.135, 6.9], [9.337, 1.757, 5.471], [6.716, 5.608, 6.332], [5.8, 2.21, 16.651], [8.079, 3.522, 6.928], [2.84, 0.066, 7.103], [6.01, 0.874, 8.094], [6.415, 5.193, 9.743], [5.057, 2.26, 5.752], [9.622, 5.495, 6.13], [9.559, 2.248, 10.839], [4.241, 7.15, 11.708], [3.342, 8.028, 7.378], [1.396, 0.926, 5.024], [5.08, 5.308, 6.319], [3.266, 10.033, 10.94], [5.537, 0.919, 13.791], [7.493, 1.018, 7.415], [3.469, 1.202, 11.088], [6.677, 2.022, 14.151], [1.676, 6.366, 5.918], [2.034, 2.635, 9.446], [8.332, 8.538, 11.446], [9.951, 2.952, 9.421], [4.261, 6.503, 5.521], [3.389, 9.694, 9.396], [5.903, 0.616, 12.241], [0.707, 5.04, 6.268], [0.258, 10.079, 11.797], [0.707, 1.94, 7.296], [4.377, 3.665, 9.982], [5.08, 1.998, 7.364], [4.124, 8.807, 11.64], [9.457, 4.079, 22.346], [5.911, 9.7, 20.206], [7.496, 7.143, 18.181], [4.206, 1.492, 23.451], [7.706, 1.493, 23.453], [9.4, 7.946, 16.12], [5.954, 5.442, 23.826], [5.952, 8.378, 18.589], [2.567, 9.498, 20.221], [5.795, 6.957, 20.004], [7.491, 4.47, 18.146], [9.246, 8.296, 17.996], [0.702, 8.216, 22.07], [9.458, 2.637, 23.875], [4.205, 8.215, 22.067], [2.231, 6.711, 19.25], [9.691, 1.149, 19.211], [4.209, 5.493, 21.868], [9.385, 4.474, 20.281], [2.78, 9.718, 16.194], [7.7, 8.214, 22.068], [9.45, 9.328, 22.353], [7.703, 5.495, 21.868], [9.451, 0.193, 23.826], [2.516, 4.294, 20.207], [0.667, 5.325, 19.66], [5.953, 9.331, 22.356], [7.71, 2.965, 22.06], [2.454, 2.634, 23.869], [2.434, 8.169, 17.518], [4.676, -0.386, 17.996], [5.957, 3.241, 18.512], [4.173, 4.518, 18.106], [0.706, 5.496, 21.866], [5.958, 4.081, 22.344], [5.954, 0.196, 23.832], [0.702, 6.738, 23.456], [6.408, 4.409, 15.265], [4.204, 6.739, 23.456], [4.328, 2.213, 19.279], [9.449, 7.883, 23.88], [0.902, 4.089, 18.084], [0.698, -0.106, 19.755], [1.916, 6.974, 16.183], [7.708, 5.649, 19.682], [0.704, 1.492, 23.45], [2.453, 5.439, 23.822], [4.208, 2.963, 22.058], [2.454, 0.193, 23.823], [0.701, 0.244, 21.867], [5.929, 4.441, 20.205], [7.935, 0.321, 19.758], [7.7, 6.739, 23.457], [2.07, 1.264, 19.198], [2.618, 3.04, 18.403], [2.453, 9.326, 22.351], [4.152, 0.595, 16.218], [4.074, 5.853, 19.665], [9.77, 6.562, 18.891], [9.433, 9.308, 20.237], [2.957, 2.22, 16.588], [7.67, 9.668, 18.114], [4.211, 0.244, 21.869], [2.453, 7.882, 23.879], [4.067, 0.341, 19.785], [0.674, 9.12, 18.169], [7.701, 0.245, 21.87], [0.706, 2.964, 22.056], [5.951, 7.886, 23.885], [2.457, 4.078, 22.344], [9.454, 5.441, 23.824], [5.956, 2.639, 23.871], [2.649, 3.645, 11.837], [9.029, 5.232, 16.21], [0.436, 7.637, 14.073], [5.619, -0.276, 14.895], [8.381, 2.744, 15.981], [6.908, 1.873, 19.458], [8.529, -0.205, 14.968], [1.585, 2.008, 14.028], [6.421, 4.38, 12.663], [10.013, 3.164, 12.119], [6.474, 7.689, 14.547], [3.915, 5.339, 15.631], [10.269, 1.777, 17.025], [4.334, 7.363, 17.881]]}, "run_times": ["melt and quench of 2 cells with the learned potential PET-MAD, 64 runs (158 atoms): 1,939 to 5,186 s each on 4 vCPUs (AMD EPYC, Intel Xeon).", "r²SCAN relaxation, 123 runs (158 atoms): 122 to 1,612 s each on 16 vCPUs (AMD EPYC, Intel Xeon).", "HSE06 single point, 4 runs (158 atoms): 371 to 1,193 s each on 16 vCPUs (AMD EPYC, Intel Xeon)."]}